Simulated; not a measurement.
{"material": "amorphous SiO₂/largely crystalline HfO₂ with an oxide layer of 75% Nb and 25% Lu", "family": "dipole layers between amorphous silica and largely crystalline hafnia", "design": {"dopant": "Lu", "codopant": "Nb", "share": 75}, "added_cations_1e14_per_cm2": {"Lu": 1.81, "Nb": 5.44}, "method": "Learned potentials made this structure. NEP89 quenched the two films, and PET-MAD relaxed them, and then, with every mass set to 25 u, melted the middle of the stack at 5000 K, held it at 3200 K for 4.5 ps, cooled it to 1400 K in 9 ps and then to 100 K, and relaxed it. r²SCAN at 500 eV (PAW, Γ point, dipole correction) then relaxed it for up to 12 steps, towards 0.12 eV/Å. Atoms tagged 0 stayed where the potentials put them, and those tagged 2 moved as one body. The undoped stacks' and crystalline oxides' values were calculated beforehand in the DFT code, with the same PAW files. A threshold shift is the vacuum step of a blank, which is the same stack with a layer of HfO₂, less this stack's.", "check_against_measurements": "This method missed its check: for six elements, differences between mean shifts were 0.32 V off, where 0.25 was allowed and predicting no change gives 0.44. That supports a large change's direction, and not its size. The other quantities are unchecked. No measured shift was compared for Lu. No measured shift was compared for Nb.", "limits": "There is no silicon channel, gate metal or fixed charge, and the layer was put at the interface by hand. The potentials have no explicit long-range electrostatics. PET-MAD's energies favour large dipoles more than r²SCAN's do, so it probably exaggerates differences between layers. The slab's free faces can set its gap. The melt's height is fixed by an assumed volume for each oxide, which the added thickness mostly repeats.", "note": "This is one small glass. Its step scatters from glass to glass by 0.6 to 1.2 V, depending on the layer, so only the mean of many is a prediction. A state's shares are as the DFT code divides it among the atoms, and another division would give other shares.", "zero_of_the_shifts": "The blank only adds HfO₂ to HfO₂, which should shift nothing, yet its vacuum step lies 0.26 ± 0.05 V from that of the stack with no layer, for an unknown cause. So the zero of these shifts is unsure by about that much, and those from the blank were mostly more negative than the measured ones. This layer's mean shift is negative from the blank and positive from the stack with no layer, so the calculation doesn't show which way it moves a threshold.", "threshold_shift_of_all_cells_V": {"mean": -0.07, "standard_error": 0.066, "cells": 128, "mean_from_the_stack_with_no_layer": 0.194}, "r2SCAN": {"vacuum_step_hafnia_less_silica_eV": -1.78, "slab_gap_eV": 3.273, "highest_filled_state_shares": {"Si": 0.03, "O": 0.88, "Hf": 0.0, "Nb": 0.01, "Lu": 0.09}, "lowest_empty_state_shares": {"Si": 0.01, "O": 0.31, "Hf": 0.02, "Nb": 0.65, "Lu": 0.0}, "threshold_shift_V": 0.086, "largest_force_left_eV_per_angstrom": 0.037, "dopants": {"Lu": {"effective_coordination_number": 5.6, "oxygen_bond_angstrom": 2.191, "share_of_its_oxygens_on_Si": 0.38, "share_of_its_oxygens_on_Hf": 0.46}, "Nb": {"effective_coordination_number": 4.27, "oxygen_bond_angstrom": 1.884, "share_of_its_oxygens_on_Si": 0.29, "share_of_its_oxygens_on_Hf": 0.46}}, "Si_O_Si_bridges": 42, "oxygens_on_one_Si": 12, "O_O_bonds": 0}, "structure_from_the_learned_potentials": {"cell_angstrom": [10.5, 10.5, 30.0], "elements": "Si O O O O O Si O O O O O Si Si O Si O O O Si O O O Si O Si Si Si O O Si Si O Si Si Si O O O Si Si O Si O O Si O O O O O Si O Si O O O O Si O Si O Si O O O O O O O O O O O O O O O Hf Hf O O O O O Hf Hf Hf Hf O O O O O O O Hf O Hf Hf O Hf O Hf Hf O O O O O Hf O O O O O O Hf O O O Hf O O Hf Hf O Hf O O Hf O Hf Hf O Hf O O O O O O Hf Hf Nb O Nb Nb O O O O O Nb O Lu Nb O O O O O Lu O O O O Nb O O", "tags": "11011111001111111000010010000111011000100000100000101010101000101110011111122212122121211121221121222221222111211212211212111112221221221112221111111111111111111111111111", "positions_angstrom": [[9.843, 1.256, 11.902], [1.784, 3.536, 12.221], [5.498, 1.942, 8.022], [4.835, 8.553, 12.268], [9.656, 10.132, 11.856], [3.358, 6.988, 10.679], [2.302, 6.495, 9.64], [2.028, 2.476, 14.658], [8.62, 5.064, 6.922], [3.021, 6.167, 8.228], [3.393, 1.441, 12.606], [7.642, 3.831, 10.956], [5.859, 9.128, 11.207], [7.266, 3.008, 12.306], [2.442, 7.794, 14.256], [6.897, 5.647, 13.373], [7.796, 6.203, 12.086], [2.45, 4.68, 6.019], [6.457, 4.384, 8.251], [3.416, 8.642, 6.483], [3.221, 0.674, 7.662], [8.34, 5.843, 9.459], [1.993, 8.897, 7.279], [6.089, 3.212, 7.2], [0.558, 6.294, 15.405], [8.752, 9.887, 7.544], [2.376, 6.126, 6.714], [6.188, 8.374, 8.034], [5.011, 3.895, 6.196], [3.846, 1.821, 10.149], [1.039, 4.848, 11.679], [4.637, 1.484, 11.536], [9.232, 0.253, 6.245], [8.455, 5.223, 10.948], [2.015, 2.186, 13.069], [0.744, 7.982, 7.806], [3.233, 3.182, 8.015], [9.786, 8.64, 7.717], [1.075, 7.556, 9.337], [7.53, 5.58, 8.038], [8.826, 3.444, 6.823], [0.48, 1.343, 7.862], [0.002, 1.269, 6.303], [3.533, 9.895, 5.453], [1.605, 5.14, 10.218], [3.462, 3.5, 6.415], [7.404, 2.807, 6.352], [4.726, 8.61, 7.416], [8.807, 0.345, 8.864], [3.287, 2.171, 5.509], [6.13, 8.686, 20.627], [3.953, 1.818, 8.564], [0.121, 1.098, 16.11], [2.821, 0.724, 6.056], [4.734, 10.23, 16.188], [9.991, 2.781, 5.896], [5.732, 2.554, 12.057], [9.069, 2.975, 8.365], [1.029, 6.963, 14.02], [6.768, 6.92, 7.616], [9.789, 1.638, 8.922], [0.836, 6.633, 6.875], [1.708, 1.379, 15.83], [7.237, 9.408, 7.37], [5.516, 0.204, 11.124], [10.243, 1.842, 10.448], [0.64, 1.356, 12.842], [3.229, 7.18, 5.802], [1.272, 0.677, 5.542], [9.939, 4.884, 11.549], [7.37, 4.066, 13.557], [6.074, 8.569, 9.67], [0.934, 5.292, 20.656], [8.88, 5.277, 20.814], [8.845, 1.644, 20.793], [9.976, 5.261, 24.498], [1.919, 5.266, 24.537], [7.487, 3.518, 22.729], [2.314, 1.707, 19.164], [0.771, 0.011, 24.118], [8.988, 0.003, 18.668], [10.013, 3.51, 22.541], [1.92, 8.76, 24.537], [10.19, 8.648, 16.693], [4.72, 5.272, 24.479], [10.258, 10.485, 20.387], [3.351, 8.765, 23.003], [10.257, 3.502, 20.388], [2.386, 5.174, 19.158], [3.644, 8.822, 20.902], [4.722, 1.772, 24.481], [0.893, 8.606, 20.476], [10.013, 7.012, 22.541], [4.762, 7.017, 22.521], [0.852, 1.729, 20.668], [6.342, 7.189, 18.541], [8.604, 5.268, 23.025], [3.692, 0.014, 18.986], [8.603, 1.768, 23.025], [0.771, 7.013, 24.12], [7.489, 7.02, 22.73], [6.012, 0.02, 24.113], [4.721, 8.77, 24.477], [9.15, 10.4, 16.546], [0.772, 3.512, 24.12], [2.233, 0.012, 22.719], [4.761, 3.516, 22.524], [3.784, 3.484, 18.916], [0.877, 6.514, 18.439], [3.623, 5.18, 20.864], [6.013, 3.519, 24.112], [8.876, 3.41, 18.89], [3.459, 7.018, 19.092], [7.161, 5.27, 24.542], [3.642, 1.791, 20.852], [2.235, 3.516, 22.722], [9.976, 8.769, 24.497], [7.544, 8.789, 19.164], [6.219, 1.819, 20.65], [1.922, 1.762, 24.537], [6.454, 0.022, 18.931], [6.013, 7.02, 24.109], [6.12, 5.267, 20.393], [7.577, 1.253, 16.776], [2.471, 8.885, 19.213], [4.993, 6.982, 20.386], [9.001, 7.23, 18.885], [3.352, 1.765, 23.005], [7.163, 1.772, 24.547], [7.485, 0.022, 22.731], [5.089, 3.499, 20.477], [7.16, 8.771, 24.543], [3.351, 5.267, 23.005], [5.056, 0.034, 20.446], [2.232, 7.015, 22.718], [8.603, 8.771, 23.024], [8.834, 8.857, 20.85], [1.217, 3.494, 18.927], [7.301, 6.718, 14.577], [4.76, 0.018, 22.524], [9.98, 1.762, 24.494], [10.011, 0.009, 22.538], [10.23, 6.916, 20.463], [7.605, 1.756, 19.106], [4.708, 4.021, 17.185], [7.499, 8.766, 16.89], [8.83, 8.953, 13.017], [3.353, 8.99, 15.664], [4.969, 2.773, 15.807], [8.654, 9.842, 14.571], [5.334, 5.639, 13.148], [6.326, 0.846, 14.111], [1.176, 0.003, 18.887], [10.146, 6.862, 17.032], [6.24, 3.321, 18.552], [7.644, 5.22, 18.85], [5.929, 1.112, 15.755], [2.507, 1.809, 17.134], [8.508, 6.002, 16.83], [10.268, 7.754, 13.376], [7.31, 8.903, 11.975], [4.952, 7.7, 15.703], [3.805, 6.878, 12.643], [2.538, 8.528, 17.148], [1.539, 5.965, 12.814], [8.454, 1.886, 12.454], [6.007, 5.322, 16.848], [6.603, 7.175, 16.348], [3.214, 5.033, 17.096], [2.273, 10.458, 15.177]]}, "structure_after_r2SCAN": {"cell_angstrom": [10.5, 10.5, 30.0], "elements": "Si O O O O O Si O O O O O Si Si O Si O O O Si O O O Si O Si Si Si O O Si Si O Si Si Si O O O Si Si O Si O O Si O O O O O Si O Si O O O O Si O Si O Si O O O O O O O O O O O O O O O Hf Hf O O O O O Hf Hf Hf Hf O O O O O O O Hf O Hf Hf O Hf O Hf Hf O O O O O Hf O O O O O O Hf O O O Hf O O Hf Hf O Hf O O Hf O Hf Hf O Hf O O O O O O Hf Hf Nb O Nb Nb O O O O O Nb O Lu Nb O O O O O Lu O O O O Nb O O", "tags": "11011111001111111000010010000111011000100000100000101010101000101110011111122212122121211121221121222221222111211212211212111112221221221112221111111111111111111111111111", "positions_angstrom": [[9.871, 1.078, 11.834], [1.779, 3.292, 12.075], [5.498, 1.942, 8.022], [4.873, 8.373, 12.322], [9.676, 9.962, 11.693], [3.302, 6.965, 10.692], [2.276, 6.455, 9.63], [1.973, 2.29, 14.585], [8.62, 5.064, 6.922], [3.021, 6.167, 8.228], [3.419, 1.282, 12.591], [7.676, 3.672, 10.888], [5.829, 8.978, 11.208], [7.316, 2.83, 12.233], [2.377, 7.566, 14.151], [6.921, 5.43, 13.271], [7.857, 6.039, 12.044], [2.45, 4.68, 6.019], [6.457, 4.384, 8.251], [3.416, 8.642, 6.483], [3.221, 0.674, 7.662], [8.357, 5.787, 9.451], [1.993, 8.897, 7.279], [6.089, 3.212, 7.2], [0.476, 6.004, 15.244], [8.752, 9.887, 7.544], [2.376, 6.126, 6.714], [6.188, 8.374, 8.034], [5.011, 3.895, 6.196], [3.863, 1.785, 10.147], [1.072, 4.637, 11.571], [4.642, 1.352, 11.509], [9.232, 0.253, 6.245], [8.492, 5.066, 10.887], [2.011, 1.991, 12.997], [0.744, 7.982, 7.806], [3.233, 3.182, 8.015], [9.786, 8.64, 7.717], [1.051, 7.515, 9.334], [7.53, 5.58, 8.038], [8.826, 3.444, 6.823], [0.48, 1.343, 7.862], [0.002, 1.269, 6.303], [3.533, 9.895, 5.453], [1.642, 5.042, 10.141], [3.462, 3.5, 6.415], [7.404, 2.807, 6.352], [4.726, 8.61, 7.416], [8.807, 0.345, 8.864], [3.287, 2.171, 5.509], [6.077, 8.318, 20.471], [3.953, 1.818, 8.564], [0.137, 0.822, 16.026], [2.821, 0.724, 6.056], [4.744, 9.932, 16.038], [9.991, 2.781, 5.896], [5.786, 2.368, 12.024], [9.069, 2.975, 8.365], [0.999, 6.702, 13.895], [6.768, 6.92, 7.616], [9.789, 1.638, 8.922], [0.836, 6.633, 6.875], [1.71, 1.127, 15.709], [7.237, 9.408, 7.37], [5.436, 0.032, 11.084], [10.275, 1.79, 10.44], [0.665, 1.114, 12.779], [3.229, 7.18, 5.802], [1.272, 0.677, 5.542], [9.976, 4.698, 11.453], [7.434, 3.875, 13.488], [6.049, 8.46, 9.665], [0.877, 4.929, 20.497], [8.819, 4.904, 20.642], [8.791, 1.272, 20.636], [9.919, 4.882, 24.335], [1.862, 4.888, 24.374], [7.43, 3.14, 22.566], [2.268, 1.348, 19.028], [0.714, -0.367, 23.955], [8.946, -0.365, 18.526], [9.957, 3.132, 22.378], [1.863, 8.382, 24.374], [10.132, 8.316, 16.581], [4.664, 4.894, 24.316], [10.209, 10.117, 20.232], [3.295, 8.387, 22.84], [10.202, 3.131, 20.23], [2.321, 4.808, 18.991], [3.589, 8.441, 20.736], [4.665, 1.393, 24.318], [0.832, 8.227, 20.296], [9.956, 6.634, 22.378], [4.705, 6.639, 22.358], [0.799, 1.364, 20.524], [6.278, 6.844, 18.39], [8.547, 4.89, 22.862], [3.645, -0.357, 18.836], [8.547, 1.39, 22.862], [0.715, 6.635, 23.957], [7.432, 6.642, 22.567], [5.955, -0.358, 23.95], [4.664, 8.391, 24.314], [9.179, 10.098, 16.412], [0.716, 3.134, 23.957], [2.176, -0.366, 22.556], [4.704, 3.137, 22.361], [3.727, 3.144, 18.769], [0.801, 6.12, 18.254], [3.561, 4.817, 20.704], [5.957, 3.141, 23.949], [8.826, 3.031, 18.731], [3.394, 6.652, 18.92], [7.104, 4.892, 24.379], [3.592, 1.428, 20.692], [2.179, 3.137, 22.559], [9.92, 8.39, 24.334], [7.497, 8.433, 19.01], [6.166, 1.462, 20.491], [1.866, 1.383, 24.374], [6.403, -0.34, 18.778], [5.957, 6.642, 23.946], [6.052, 4.905, 20.213], [7.587, 0.925, 16.649], [2.417, 8.527, 19.051], [4.927, 6.621, 20.222], [8.944, 6.882, 18.725], [3.296, 1.386, 22.842], [7.107, 1.393, 24.384], [7.428, -0.357, 22.568], [5.033, 3.139, 20.321], [7.104, 8.393, 24.38], [3.295, 4.889, 22.842], [5.011, -0.334, 20.288], [2.176, 6.637, 22.555], [8.546, 8.392, 22.86], [8.778, 8.49, 20.698], [1.158, 3.122, 18.778], [7.252, 6.453, 14.509], [4.703, -0.36, 22.361], [9.924, 1.384, 24.33], [9.955, -0.37, 22.375], [10.167, 6.544, 20.304], [7.549, 1.392, 18.946], [4.63, 3.642, 17.015], [7.438, 8.43, 16.746], [8.881, 8.751, 12.846], [3.328, 8.74, 15.518], [4.973, 2.441, 15.605], [8.732, 9.59, 14.428], [5.375, 5.38, 12.948], [6.375, 0.507, 13.972], [1.129, -0.346, 18.733], [10.058, 6.517, 16.878], [6.17, 2.939, 18.368], [7.585, 4.831, 18.676], [5.954, 0.798, 15.6], [2.547, 1.511, 17.009], [8.433, 5.636, 16.694], [10.293, 7.513, 13.19], [7.304, 8.756, 11.913], [4.874, 7.395, 15.546], [3.828, 6.673, 12.62], [2.49, 8.253, 16.986], [1.582, 5.684, 12.753], [8.488, 1.698, 12.404], [5.89, 4.987, 16.713], [6.505, 6.858, 16.246], [3.129, 4.64, 16.926], [2.283, 10.235, 15.019]]}, "run_times": ["melt and quench of 2 cells with the learned potential PET-MAD, 64 runs (170 atoms): 2,197 to 5,024 s each on 4 vCPUs (AMD EPYC, Intel Xeon).", "r²SCAN relaxation, 128 runs (170 atoms): 110 to 1,292 s each on 16 vCPUs (AMD EPYC, Intel Xeon).", "HSE06 single point, 4 runs (170 atoms): 473 to 808 s each on 16 vCPUs (AMD EPYC, Intel Xeon)."]}